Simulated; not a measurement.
{"formula": "PtHg4", "space_group": "Im-3m", "property": "Seebeck coefficient against doping and temperature", "of": {"carriers": "holes"}, "method": {"name": "Boltzmann equation at a constant relaxation time, on HSE06's bands with spin–orbit coupling, as our own script fitted them to its levels and r²SCAN's", "program": "The DFT code and BoltzTraP2 26.3.1", "known_error": "In our tests on five undoped semimetals at 300 K, it had the wrong sign in two, and missed the measured coefficients by 8 to 79 μV/K, while it gave another, Fe₂VAl, a false gap of about 1 eV. In later tests with the DFT code on ScAs and WSi₂, whose bands overlap by over 1 eV, it had the right signs, and missed their small coefficients by up to 7 μV/K. Our only test on a doped crystal whose bands overlap by over 0.1 eV in r²SCAN was Cu₃SbSe₄, which is really a semiconductor, and there it missed measured coefficients by up to 370 μV/K."}, "notes": ["BoltzTraP2 interpolated the bands from 593 k-points that symmetry leaves distinct, and misses further points near the edges by about 1 meV.", "Each mass is that of one parabolic band with as many holes and the same conductivity or Seebeck coefficient. Those are of the holes alone, and count the undoped crystal's own among them.", "While one sign of carrier conducts, the coefficient depends on how the relaxation time changes with energy, and not on its length. The second set of values has scattering in proportion to the density of states, which in doped crystals missed measurements by more, nearly always falling short, and sometimes had the wrong sign. Among undoped semimetals it had the measured sign in CoSi, NbP, NbAs, TaAs and ScAs, but on r²SCAN's bands not in Fe₂VAl.", "Doping only moves the Fermi level in the static crystal's bands, which is crude at 10²¹ per cm³. Phonon drag and polarons are left out, and whether the crystal can be so doped or so heated isn't calculated."], "caution": "Some of these results are doubtful; see the notes after them.", "values": {"net_doping_per_cm3": [1e+18, 1e+19, 1e+20, 1e+21], "seebeck_coefficient_microvolt_per_K": {"300 K": [18, 18, 18, 13], "600 K": [33, 33, 32, 26], "900 K": [41, 41, 41, 37]}, "seebeck_coefficient_with_scattering_by_density_of_states_microvolt_per_K": {"300 K": [2, 2, 1, 2], "600 K": [1, 1, 1, 5], "900 K": [-6, -5, -4, 7]}, "conductivity_over_relaxation_time_1e18_per_ohm_m_s": {"300 K": [160, 160, 160, 210], "600 K": [160, 160, 160, 210], "900 K": [160, 160, 160, 200]}, "undoped_seebeck_coefficient_microvolt_per_K": {"300 K": 18, "600 K": 33, "900 K": 41}, "undoped_seebeck_coefficient_with_scattering_by_density_of_states_microvolt_per_K": {"300 K": 2, "600 K": 1, "900 K": -6}, "undoped_conductivity_over_relaxation_time_1e18_per_ohm_m_s": {"300 K": 160, "600 K": 160, "900 K": 160}, "undoped_carriers_of_each_sign_per_cm3": {"300 K": 5.6e+20, "600 K": 5.8e+20, "900 K": 6.3e+20}, "fermi_level_below_the_valence_band_top_eV": {"300 K": [0.2, 0.2, 0.22, 0.33], "600 K": [0.2, 0.2, 0.21, 0.33], "900 K": [0.19, 0.19, 0.2, 0.32]}, "conductivity_mass_in_electron_masses": {"300 K": [0.14, 0.14, 0.14, 0.19], "600 K": [0.15, 0.15, 0.16, 0.2], "900 K": [0.17, 0.17, 0.17, 0.22]}, "seebeck_mass_in_electron_masses": {"300 K": [0.84, 0.84, 0.85, 0.81], "600 K": [0.88, 0.88, 0.87, 0.82], "900 K": [0.89, 0.89, 0.88, 0.84]}, "highest_power_factor_over_relaxation_time_1e10_W_per_m_K2_s": {"300 K": 5.0, "600 K": 17, "900 K": 29}, "doping_at_that_power_factor_per_cm3": {"300 K": 1e+17, "600 K": 1e+20, "900 K": 5e+20}, "seebeck_coefficient_at_that_power_factor_microvolt_per_K": {"300 K": 18, "600 K": 32, "900 K": 40}, "overlap_of_these_bands_eV": 0.55}, "structure": {"cell": {"a": 6.284}, "sites": [["Pt", "2a", 0, 0, 0], ["Hg", "8c", 0.25, 0.25, 0.25]], "relaxed_in": "r²SCAN", "starting_structure": "a measured one from the Crystallography Open Database"}, "ground_state": {"method": "r²SCAN", "program": "dft", "energy_above_hull_meV_per_atom": 0, "magnetic_order": "none"}, "notes_on_the_results": {"notes": ["The bands are r²SCAN's, corrected by a fit to HSE06's own levels at 49 k-points. Near the edges the fit misses a point that is left out of it by about 2 meV, on average.", "The bands have an overlap of 0.55 eV, against an overlap of 0.50 eV in r²SCAN with spin–orbit coupling. A narrow gap or an overlap can change much with the method, and these results with it. HSE06 was made self-consistent on a thin k-mesh, which can widen a narrow gap by about 0.05 eV.", "Within 0.3 eV of their top, the valence bands have maxima at N (6 valleys) and at Γ (one valley, 0.27 eV lower). Valleys with a barrier of under 15 meV between them count as one.", "If the real crystal has a gap, even HSE06 may leave it too narrow or closed, since the structure was relaxed without one, which can move the bonds that set it.", "The undoped crystal's own electrons and holes change the coefficient by 10 μV/K or more up to 10²¹ per cm³ at 300 K, up to 10²¹ at 600 K and up to 10²¹ at 900 K, and the second set's often at heavier doping and lower temperature too. Those values hang on the overlap, and on giving electrons and holes the same relaxation time.", "The undoped values hang on the overlap, and the coefficient above all on the assumption that electrons and holes have the same relaxation time. At 900 K the two sets disagree even in its sign, so the bands alone don't settle it.", "The highest power factor is sought among the dopings of 10¹⁷ to 10²¹ per cm³ that give the coefficient the carriers' own sign, and leave the Fermi level within 0.5 eV of the overlap. At 300 K it is still rising at one of those limits. At 300, 600 and 900 K its coefficient is under 100 μV/K in size, so the carriers' own conduction of heat would leave a poor thermoelectric."]}, "run_times": {"this_property": ["r²SCAN+SOC single point with band energies, 5 runs (5 atoms, 8×8×8 k-mesh): from 18 s (bands at 4 k-points) to 24 s (bands at 13 k-points) on 4 vCPUs (Intel Xeon), summing to 1.8 min.", "r²SCAN+SOC single point with band energies, 5 runs (5 atoms, 8×8×8 k-mesh): from 17 s (bands at 104 k-points) to 24 s (bands at 125 k-points) on 16 vCPUs (Intel Xeon), summing to 1.7 min.", "Gaussian-process model of a hybrid's correction to the bands, 3 runs: 2 s each on 4 vCPUs (AMD EPYC), summing to 6 s.", "HSE06+SOC single point with band energies, 2 runs (5 atoms, 3×3×3 k-mesh, light settings): 61 s (bands at 20 k-points) and 85 s (bands at 25 k-points) on 16 vCPUs (Intel Xeon).", "BoltzTraP2, band interpolation and Boltzmann transport (5 atoms, 5 bands, 593 irreducible k-points): 18 s on 4 vCPUs (AMD EPYC).", "BoltzTraP2, band interpolation and search for valleys (5 atoms, 5 bands, 593 irreducible k-points): 15 s on 4 vCPUs (AMD EPYC).", "Together these used 76 vCPU-minutes."]}}